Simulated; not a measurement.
{"formula": "C12H10Hg", "space_group": "P2_1/c", "property": "Bader charges", "method": {"name": "r²SCAN+rVV10, with Bader's analysis of the density", "program": "our DFT code", "known_error": "In our tests on over 100 crystals, our DFT code's and VASP's mean charges of an element differed by 0.01 e in the median, and by about 0.3 e at most, in perchlorates, where our DFT code's match a calculation with all the electrons."}, "notes": ["Sites are numbered by element in the order of the structure's list, and are given only where an element's atoms differ by 0.05 e or more.", "A Bader charge is not an oxidation state: in a salt it's usually smaller, and in an alloy it also counts how the atoms share the space.", "Our own script averages the atoms' charges, and gives any maximum of the density on a bond between two like atoms of a non-metal or metalloid to those atoms.", "The values leave out spin–orbit coupling.", "The remaining notes are on the crystal's structure and ground state.", "In a crystal of molecules, the gap in r²SCAN+rVV10 was typically 35 to 45% narrower than by G₀W₀ in our tests."], "structure": {"cell": {"a": 5.592, "b": 7.871, "c": 11.325, "beta": 114.17}, "sites": [["Hg", "2a", 0, 0, 0], ["C", "4e", 0.1387, 0.2238, 0.2981], ["C", "4e", 0.2196, 0.1596, 0.7297], ["C", "4e", 0.3093, 0.181, 0.4237], ["C", "4e", 0.3599, 0.6254, 0.5864], ["C", "4e", 0.4439, 0.744, 0.5195], ["C", "4e", 0.4672, 0.0855, 0.7866], ["H", "4e", 0.0544, 0.6665, 0.2448], ["H", "4e", 0.0883, 0.1249, 0.6317], ["H", "4e", 0.251, 0.0889, 0.4781], ["H", "4e", 0.3199, 0.7217, 0.9203], ["H", "4e", 0.4767, 0.0064, 0.2689]], "relaxed_in": "r²SCAN+rVV10", "starting_structure": "a measured one from the Crystallography Open Database"}, "values": {"mean_charges_e": {"Hg": 0.55, "C": -0.08, "H": 0.04}, "charges_of_unlike_sites_e": {"C1": -0.06, "C2": -0.07, "C3": -0.06, "C4": -0.19, "C5": -0.05, "C6": -0.05}, "mean_basin_volumes_Å3": {"Hg": 27.4, "C": 11.3, "H": 6.4}}, "ground_state": {"method": "r²SCAN+rVV10", "program": "our DFT code", "energy_above_hull_meV_per_atom": 218, "magnetic_order": "none"}, "notes_on_the_results": {"notes": ["The remaining notes are on the crystal's structure and ground state.", "Its volume ends 5% smaller than in the measured structure from which it began. The calculation leaves out thermal and zero-point expansion."]}, "run_times": {"this_property": ["Our DFT code, r²SCAN+rVV10 single point with Bader charges (46 atoms, 90 k-points): 18 s on 16 vCPUs (AMD EPYC)."]}}